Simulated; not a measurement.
{"formula": "TiRh3", "space_group": "P6_3/mmc", "property": "plasma frequency and Fermi velocity", "method": {"name": "r²SCAN", "program": "The DFT code and BoltzTraP2 26.3.1", "known_error": "In our tests on 28 metals, its plasma frequencies missed the measured ones by 13% in the median and were mostly too high, most of all in the magnets Fe and FeSn, at 1.7 and 2.6 times the measured."}, "notes": ["BoltzTraP2 interpolated the bands from 2376 irreducible k-points. The sums over the Fermi surface are at 300 K, without spin–orbit coupling. The plasma frequency is Drude's, unscreened. All electrons are taken to have one mean free path λ, which isn't calculated. Correlations that make electrons heavier are left out."], "structure": {"cell": {"a": 5.461, "c": 4.332}, "sites": [["Ti", "2c", "1/3", "2/3", 0.25], ["Rh", "6h", 0.8339, 0.6678, 0.25]], "relaxed_in": "r²SCAN", "starting_structure": "a calculated one from the Open Quantum Materials Database"}, "values": {"plasma_frequency_eV": 5.12, "rms_fermi_velocity_1e5_m_per_s": 4.38, "resistivity_times_mean_free_path_1e-16_ohm_m2": 9.01, "lowest_plasma_frequency_eV": 4.83, "highest_plasma_frequency_eV": 5.66, "resistivity_times_mean_free_path_along_best_axis_1e-16_ohm_m2": 7.69, "resistivity_times_mean_free_path_along_worst_axis_1e-16_ohm_m2": 9.86}, "ground_state": {"method": "r²SCAN", "program": "dft", "energy_above_hull_meV_per_atom": 23, "magnetic_order": "none"}, "notes_on_the_results": {"notes": ["The plasma frequency is 4.83 eV in the ab plane and 5.66 along c, with a root mean square of 5.12. On their own k-mesh, these sums have 0.73 states per eV and atom at the Fermi level.", "The resistivity times λ is 9.86 × 10⁻¹⁶ Ω m² in the ab plane and 7.69 along c, with a harmonic mean of 9.01.", "The remaining notes are on the crystal's structure and ground state.", "The crystal lies 23 meV per atom above another structure of this formula, a measured one (COD 1537861) in space group Pm-3m."]}, "run_times": {"this_property": ["r²SCAN single point with band energies, 2 runs (8 atoms, 441 k-points): 11 s (bands at 72 k-points) and 14 s (bands at 152 k-points) on 4 vCPUs (Intel Xeon).", "r²SCAN single point with band energies, 8 runs (8 atoms, 441 k-points): from 8 s (bands at 363 k-points) to 19 s (bands at 1,188 k-points) on 16 vCPUs (AMD EPYC), summing to 99 s.", "BoltzTraP2, band interpolation and Boltzmann transport, 5 runs (8 atoms, 8 bands): from 8 s (152 irreducible k-points) to 49 s (2,376 irreducible k-points) on 4 vCPUs (Intel Xeon), summing to 89 s.", "Together these used 34 vCPU-minutes."]}}